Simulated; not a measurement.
{"title": "On bare β-Ga₂O₃(010), one Ga atom takes 2 SCH₃", "sort": "removal by an acid", "process": "A model of a step in thermal atomic layer etching. Materials and reagents are varied systematically, so this pair needn't be a known or workable etch.", "surface": "bare β-Ga₂O₃(010). The reacting atom is one of the top Ga atoms, chosen for its low coordination. It starts with 3 O as neighbours.", "notation": "Each energy is that of its equation's right side less the left, so it's negative where energy is released. What isn't in square brackets is a gas.", "series": [{"series": "On oxides, a metal atom takes 2 SCH₃", "what_changes": "the surface", "here": "bare β-Ga₂O₃(010)"}, {"series": "On bare β-Ga₂O₃(010), one Ga atom takes 2 of an anionic ligand", "what_changes": "the ligand", "here": "SCH₃"}, {"series": "On bare β-Ga₂O₃(010), one Ga atom takes one SCH₃ after another", "what_changes": "their number", "here": 2}], "method": {"slab": "The slab was cut from the bulk crystal, with 6 planes, of which the lowest 2 are held. Its back is bare and relaxed. For this record DFT relaxed all but the 40 held atoms of the slab's 120 (Ga₄₈O₇₂), in a periodic cell of 11.59 by 12.21 Å at 104° (1.37 nm²) that is 27.5 Å high.", "dft": "Plane-wave PAW DFT in our DFT code, with a cutoff of 570 eV (around which the plane waves fade out), the Γ point alone, Gaussian smearing of 0.02 eV and a dipole correction. Each gas is one molecule in a box, at the same cutoff. Structures were converged on r²SCAN+rVV10's own forces, to 0.03 eV/Å unless a doubt says otherwise, by our optimiser, in which a learned potential only chooses the next point. Each energy is then a single point with a search for lower electronic states, magnetic ones included. The values in HSE06-D3(BJ), rev-vdW-DF2, RPBE and ωB97M-V are such single points on r²SCAN+rVV10's structures, and not those methods' own minima or saddles. RPBE has no dispersion term, so can put a state that dispersion binds, as it does a large adsorbed molecule, far too high.", "search": "Each changed surface was searched with the potential PET-MAD-S 1.6, learned from r²SCAN without spin, with D3(BJ) added, in 432 to 720 relaxations from random starts, short hot dynamics, ligands placed anew, hops of anions and hops of protons. Only forms in which every ligand is whole and bonded to the reacting atom, and no other metal atom has moved by over 1.6 Å, were counted. Those counts include a deeper search, from new starts and with more moves of anions, for the surface with 1 SCH₃ on its Ga atom and 1 H on its O atoms and the surface with 2 SCH₃ on its Ga atom and 2 H on its O atoms. More starts were then made from these states' forms and their relatives' (with other ligands, or more or fewer, on this slab or a like one), and most were first relaxed and ranked with a second learned potential. Such a start led DFT to the given form of [the surface with 2 SCH₃ on its Ga atom and 2 H on its O atoms]. This record's counts and times leave out that ranking, and the starts that weren't kept. Molecules' shapes and spins were searched with the learned potential OrbMol-v2. DFT relaxed the lowest one or few of each, and its own lowest is given. A lower form may exist."}, "known_errors": ["This sort missed our check against whether acetylacetone etches oxide powders continuously, a little or not at all, which tests only an order. Over 9 cases, the energy of an atom's whole removal from one flat face in r²SCAN+rVV10 put 7 of 20 like pairs (35%) in the measured order, where the mark was 75% and chance gives 50%. So these energies alone don't tell which oxides an acid etches. No other acid was tested. Split afterwards, 4 of 6 pairs of one valence were right, but only 3 of the other 14. The likely reason is that these energies lack the entropy of the gas that is used up, and so favour a metal that takes more ligands.", "A search with twice the effort and another seed led DFT to a form of one of the changed surfaces over 0.1 eV lower in 11 of 46 repeated cases (by up to 1.33 eV). Those repeats were made without any deeper search. On halides, slabs with 1.5 to 2.1 times the atoms changed 12 cases' energies by 0.076 eV on average (2.1% of their mean size), and by at most 0.22. VASP, on the same structures and where it found the same total moments, changed 26 cases' energies by 0.035 eV on average (1.3% of their mean size), and by at most 0.18. A finer k-mesh changed 24 cases' energies by 0.007 eV on average (0.2% of their mean size), and by at most 0.08.", "With two or more ligands on the atom, one search alone can miss a far lower form. ", "Molecules and crystals passed our check of the changes between like cases, against measured or tabulated enthalpies, which include the vibrations that these energies lack. r²SCAN+rVV10's mean errors, with their shares of the enthalpies' mean size, were 0.17 eV (5%) for 19 sublimations of halides, 0.10 eV (9%) for 13 gaseous dimers and adducts, 0.31 eV (33%) for 9 gas reactions that each exchange two to four F for Cl (half of it from InF₃ alone) and 0.33 eV (35%) for 4 reactions that form gaseous acetylacetonates. In the first two groups its values mostly lie above the enthalpies. On r²SCAN+rVV10's structures the four shares were 4, 8, 50 and 52% in HSE06-D3(BJ); 11, 10, 39 and 46% in rev-vdW-DF2; 43, 42, 41 and 53% in RPBE; 4, 5, 35 and 24% in ωB97M-V.", "Energies are electronic ones, extrapolated to no smearing, with no zero-point, thermal or entropy terms and no spin–orbit coupling. They hold for this slab and coverage, and the slab's size wasn't varied for this case.", "These are differences between minima. No barrier was calculated, nor any decomposition of the ligands, and each gas is the one written molecule, though some would condense or form larger ones."], "values": [{"quantity": "energy to take up the last ligand from its acid", "definition": "[the surface with 1 SCH₃ on its Ga atom and 1 H on its O atoms] + CH₃SH → [the surface with 2 SCH₃ on its Ga atom and 2 H on its O atoms]", "eV": {"r²SCAN+rVV10": -2.82, "HSE06-D3(BJ)": -2.95, "rev-vdW-DF2": -2.45, "RPBE": -1.5, "ωB97M-V": -2.81}, "agreement": "The 4 methods with dispersion agree on the sign, and span 0.50 eV, or 18% of r²SCAN+rVV10's value. RPBE, without dispersion, has the same sign as r²SCAN+rVV10."}], "notes": ["In the search for the surface with 2 SCH₃ on its Ga atom and 2 H on its O atoms, the learned potential met a form 0.23 eV below the given one, in which a ligand was no longer bonded to the reacting atom, and which DFT didn't calculate. That form was passed over, so the state may be metastable.", "With 2 SCH₃, 1 of the surface's own O has changed site. That state's energy includes this, on which the methods can differ much."], "states": {"about": "All of these are r²SCAN+rVV10's, unless a key names another method. An atom's number is its place in the cell, and a bonded neighbour is any atom within about 1.3 times the sum of the covalent radii. A slab's gap and edges are those of the whole thin slab at its k-points, surface states and underside included, so they aren't the material's own. The dipole is the whole cell's, and is positive where its positive end is on top. Numbers differ from state to state. Positions are those of the reacting atom, its ligands and their bonded neighbours, or of the atoms around a vacancy, with the vacuum along +z.", "each": [{"state": "the starting surface", "formula": "Ga₄₈O₇₂", "bonded_neighbours_Å": {"Ga104": "O111 1.73, O116 1.79, O98 1.83"}, "bonds_that_tie_it_to_the_surface_Å": {"Ga104": [1.73, 1.79, 1.83]}, "bader_charges_e": {"Ga104": 1.85}, "gap_eV": {"r²SCAN+rVV10": 1.92, "HSE06-D3(BJ)": 3.11}, "band_edges_from_the_vacuum_eV": {"r²SCAN+rVV10": {"highest_filled": -6.41, "lowest_empty": -4.48}, "HSE06-D3(BJ)": {"highest_filled": -7.19, "lowest_empty": -4.08}}, "dipole_e_Å": 0.0, "positions_Å": "O98 4.44 11.78 12.22; Ga104 4.29 10.41 13.43; O111 2.68 9.92 13.80; O116 5.84 9.57 13.76"}, {"state": "the surface with 1 SCH₃ on its Ga atom and 1 H on its O atoms", "formula": "Ga₄₈CH₄SO₇₂", "other_starts_relaxed_by_dft_lie_higher_by_eV": [0.0, 0.0, 0.0], "bonded_neighbours_Å": {"Ga104": "O111 1.78, O116 1.86, O98 1.88, S121 2.36", "H126": "O120 1.05"}, "bonds_that_tie_it_to_the_surface_Å": {"Ga104": [1.78, 1.86, 1.88]}, "ligands'_bonds_to_metal_atoms_Å": ["SCH₃: S121–Ga102 2.34, S121–Ga104 2.36"], "rise_from_its_starting_place_Å": 0.37, "bader_charges_e": {"Ga104": 1.81, "S121": -0.44, "sum over the ligands": -0.34}, "gap_eV": {"r²SCAN+rVV10": 1.89, "HSE06-D3(BJ)": 3.07}, "dipole_e_Å": 0.46}, {"state": "the surface with 2 SCH₃ on its Ga atom and 2 H on its O atoms", "formula": "Ga₄₈C₂H₈S₂O₇₂", "other_starts_relaxed_by_dft_lie_higher_by_eV": [0.09, 0.31, 0.48, 0.88, 0.93, 1.26, 1.26], "bonded_neighbours_Å": {"Ga104": "O116 1.83, O98 1.85, S123 2.23, S128 2.33", "H121": "O111 0.97", "H122": "O120 1.05"}, "bonds_that_tie_it_to_the_surface_Å": {"Ga104": [1.83, 1.85]}, "ligands'_bonds_to_metal_atoms_Å": ["SCH₃: S123–Ga85 2.52, S123–Ga104 2.23", "SCH₃: S128–Ga102 2.33, S128–Ga104 2.33"], "rise_from_its_starting_place_Å": 0.47, "bader_charges_e": {"Ga104": 1.66, "S123": -0.49, "S128": -0.45, "sum over the ligands": -0.76}, "gap_eV": {"r²SCAN+rVV10": 1.97, "HSE06-D3(BJ)": 3.15}, "band_edges_from_the_vacuum_eV": {"r²SCAN+rVV10": {"highest_filled": -5.4, "lowest_empty": -3.43}, "HSE06-D3(BJ)": {"highest_filled": -6.19, "lowest_empty": -3.04}}, "dipole_e_Å": 0.76, "positions_Å": "Ga85 1.49 9.95 12.23; O98 4.42 11.82 12.33; Ga102 7.14 12.99 13.76; Ga104 4.82 10.92 13.90; O111 -0.20 11.94 14.86; O116 6.02 9.56 13.73; O120 8.48 5.79 13.76; H121 -0.75 12.72 15.08; H122 7.45 5.91 13.94; S123 2.73 10.28 14.40; C124 2.74 8.79 15.44; H125 3.41 8.96 16.29; H126 3.04 7.89 14.91; H127 1.73 8.67 15.82; S128 5.99 12.06 15.56; C129 6.93 10.70 16.34; H130 6.23 9.99 16.77; H131 7.51 11.16 17.14; H132 7.58 10.22 15.61"}, {"state": "CH₃SH", "formula": "CH₄S", "bonded_neighbours_Å": {"H1": "S2 1.34"}, "bader_charges_e": {"H1": -0.06, "S2": 0.02}}]}, "run_times": ["r²SCAN+rVV10 relaxation in our DFT code, with the learned potential PET-MAD choosing the steps, 13 runs (120 to 132 atoms): 58 to 202 s each on 16 vCPUs (AMD EPYC, AMD EPYC 9755, Intel Xeon).", "r²SCAN+rVV10 single point in our DFT code, with a search for lower electronic states, 13 runs (120 to 132 atoms): 66 to 299 s each on 16 vCPUs (AMD EPYC, AMD EPYC 9755, Intel Xeon, Intel Xeon 6975P-C, Intel Xeon Platinum 8259CL).", "search for low forms with the learned potential PET-MAD and D3(BJ), 6 runs (122 to 132 atoms): 1,236 to 4,062 s each on 16 vCPUs (AMD EPYC, Intel Xeon).", "search for low forms with the learned potential PET-MAD and D3(BJ) (120 atoms): 2,287 s on 32 vCPUs (AMD EPYC).", "rev-vdW-DF2 single point in our DFT code, with a search for lower electronic states, 3 runs (120 to 132 atoms): 42 to 117 s each on 16 vCPUs (AMD EPYC, AMD EPYC 9755, Intel Xeon Platinum 8488C).", "RPBE single point in our DFT code, with a search for lower electronic states, 3 runs (120 to 132 atoms): 30 to 74 s each on 16 vCPUs (AMD EPYC, AMD EPYC 9755, Intel Xeon).", "HSE06-D3(BJ) single point in our DFT code, with a search for lower electronic states (120 atoms): 12 s on one H200.", "ωB97M-V single point in our DFT code, with a search for lower electronic states (120 atoms): 27 s on one H200.", "HSE06-D3(BJ) single point in our DFT code, with a search for lower electronic states, 2 runs (126 to 132 atoms): 17 s each on one H100.", "ωB97M-V single point in our DFT code, with a search for lower electronic states, 2 runs (126 to 132 atoms): 36 to 39 s each on one H100.", "search for a molecule's low forms with the learned potential OrbMol-v2 (6 atoms): 11 s on 8 vCPUs (AMD EPYC).", "r²SCAN+rVV10 relaxation of a molecule in our DFT code, with the learned potential OrbMol-v2 choosing the steps (6 atoms): 18 s on 16 vCPUs (AMD EPYC).", "r²SCAN+rVV10 single point of a molecule in our DFT code, with a search for lower electronic states (6 atoms): 41 s on 8 vCPUs (AMD EPYC).", "rev-vdW-DF2 single point of a molecule in our DFT code, with a search for lower electronic states (6 atoms): 25 s on 8 vCPUs (AMD EPYC).", "RPBE single point of a molecule in our DFT code, with a search for lower electronic states (6 atoms): 13 s on 8 vCPUs (AMD EPYC).", "HSE06-D3(BJ) single point of a molecule in our DFT code, with a search for lower electronic states (6 atoms): 25 s on 8 vCPUs (AMD EPYC).", "ωB97M-V single point of a molecule in our DFT code, with a search for lower electronic states (6 atoms): 85 s on 8 vCPUs (AMD EPYC)."]}